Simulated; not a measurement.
{"formula": "Ag2ZnSiS4", "space_group": "Pmn2_1", "property": "point defect", "of": {"defect": "N on S's site", "site": ["S", "2a", 0, 0.6522, 0.3152]}, "method": {"name": "HSE06 supercell at one k-point, with the atoms held where r²SCAN left them after a search in PBEsol, and corrected for its size", "program": "VASP 6.6.1, with our DFT code for the band gap and the permittivities, and pydefect 0.10.1 for the correction"}, "notes": ["Only the nearest neighbours are listed, so longer bonds may be left out.", "The remaining notes are on the crystal's structure and ground state.", "r²SCAN puts Cu's and Ag's filled d levels too high, so such a compound's gap is typically 0.6 to 1.1 eV too narrow, and can close."], "caution": "Some of these results are doubtful; see the notes after them.", "structure": {"cell": {"a": 7.321, "b": 7.045, "c": 6.444}, "sites": [["Ag", "4b", 0.2395, 0.1662, 0], ["Zn", "2a", 0, 0.3614, 0.4809], ["Si", "2a", 0, 0.6637, 0.9849], ["S", "2a", 0, 0.3909, 0.8452], ["S", "2a", 0, 0.6522, 0.3152], ["S", "4b", 0.2387, 0.8196, 0.8904]], "relaxed_in": "r²SCAN", "starting_structure": "a calculated one from the Open Quantum Materials Database"}, "values": {"host_band_gap_eV": 2.54, "stable_charges": [0, -1], "transition_levels": [{"charges": "0/-1", "above_valence_band_eV": 0.59, "below_conduction_band_eV": 1.95}]}, "ground_state": {"method": "r²SCAN", "program": "our DFT code", "energy_above_hull_meV_per_atom": 14, "magnetic_order": "none"}, "notes_on_the_results": {"notes": ["Charges from +1 to −1 were calculated, in a supercell of 48 atoms whose images lie 9.5 Å apart. There, at one mean-value k-point, away from Γ, VASP relaxed eleven defect structures with PBEsol, and then, with r²SCAN, the best at each charge that the defect held. A relaxation stops, often at its first step in the second functional, once it is predicted to gain under 4 meV more in the first or 8 meV in the second, and that gain is counted. One that runs out of steps may have up to 50 meV left. The size correction (after Kumagai and Oba) uses a static permittivity of 7.9 to 8.8 by axis. Of three sites it is on the one that is lowest at a charge of −1, by 0.00 and 0.17 eV in PBEsol. Its other charges were started only there, and on another site its levels may differ.", "VASP then ran HSE06 on three of the defect's structures and on the perfect cell, with the atoms held. Those are the states that were stable in r²SCAN or might become so, and the hybrid hasn't tested any other charge. The valence-band top is the perfect cell's highest level, moved by r²SCAN's step from its k-point to the true top, and the gap of 2.5 eV is HSE06's by our DFT code.", "As the Fermi level rises through the gap, the defect's charge goes from 0 to −1. (0/−1) lies 0.59 eV above the valence-band top and 1.95 eV below the conduction-band bottom. No positive state was found to be stable in the gap.", "Counting from the valence-band top, the study from r²SCAN's energies, in the same gap, has (0/−1) at 0.78 eV.", "At a charge of −1, it has 1 Si at 1.66 Å, 1 Zn at 1.92 Å and 2 Ag at 2.30 Å, where S had 1 Si at 2.13 Å, 1 Zn at 2.31 Å and 2 Ag at 2.59 Å, and lies 0.3 Å off the site. At a charge of 0, with one unpaired electron and 41% of the atoms' spin on one N, it has 1 Si at 1.71 Å, 1 Zn at 1.99 Å and 2 Ag at 2.19 Å, where S had 1 Si at 2.13 Å, 1 Zn at 2.31 Å and 2 Ag at 2.59 Å, and lies 0.3 Å off the site, and 2 Ag atoms have moved 0.7 to 0.8 Å towards the defect's site.", "HSE06 often makes so wide a gap too narrow, by a few tenths of an eV or, in the widest, by over 2 eV, so levels may lie further from one edge or both than is given, and one just inside the true gap may be missed.", "The remaining notes are on the crystal's structure and ground state.", "The crystal lies 14 meV per atom above another structure of this formula, one from the Materials Project in space group Pc."], "on_the_method": {"known_error": "Only two deep acceptors' levels were checked, which were 0.06 and 0.13 eV deeper than measured."}}, "run_times": {"this_property": ["Our DFT code, r²SCAN single point (16 atoms, 36 k-points): 12 s on 4 vCPUs (AMD EPYC).", "Our DFT code, HSE06 single point (16 atoms, 36 k-points): 84 s on 16 vCPUs (AMD EPYC).", "Our DFT code, r²SCAN single point with band energies (16 atoms, 54 k-points, bands at 4 k-points): 16 s on 4 vCPUs (AMD EPYC).", "Our DFT code, r²SCAN DFPT Γ-point phonons, permittivity and Born charges with their ground state (16 atoms, 48 k-points, 150-point k-mesh for the density and further k-points of its own for the field's response): 2.2 min on 16 vCPUs (AMD EPYC).", "pydefect, finite-size charge corrections, 16 runs: 2 s each on 4 vCPUs (AMD EPYC), summing to 32 s.", "Its runs, timed or not, include those on the perfect crystal, and the semilocal search for the defect's structures."]}}